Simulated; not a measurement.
{"formula": "Rb5ErHfMo6O24", "space_group": "R-3c", "property": "refractive index and optical absorption", "method": {"name": "r²SCAN by independent particles, moved to HSE06's gap, without excitons, local fields, phonons or spin–orbit coupling", "program": "our DFT code", "known_error": "We have no test with 4f electrons held in the core, and in our tests on 54 other crystals with direct gaps over 1.2 eV, it missed the refractive index measured below the gap by 3% on average."}, "notes": ["The 4f electrons of Er are held in the core, so every transition from or to them is missing, and the real crystal can absorb light below these onsets.", "The onsets share the error of HSE06's gap. In our tests on 35 oxides of early transition metals to which it gave over 4 eV, HSE06's gap was always wider than the measured one, mostly an edge of absorption, by 1.0 eV on average.", "Coordinates of k are in the reciprocal axes of the conventional cell.", "The remaining notes are on the crystal's structure and ground state.", "Er is calculated as trivalent, with its 4f electrons held in the core, so their moment and levels are left out. Its PAW file is pslibrary's, regenerated with an added f projector that was set by agreement with VASP.", "The gap in r²SCAN is usually too narrow, but the 4f levels that are left out, above all Pr's and Tb's, can really lie inside a wide gap, and make the real one narrower still."], "values": {"refractive_index_at_long_wavelengths": 1.85, "electronic_permittivity": 3.43, "refractive_index_at_589_nm": 1.89, "refractive_index_at_589_nm_by_polarisation": {"across c": 1.88, "along c": 1.92}, "birefringence_at_long_wavelengths": 0.035, "birefringence_at_589_nm": 0.038, "abbe_number": 32, "onset_of_direct_absorption_at_1_per_μm_eV": 5.36, "onset_above_band_gap_eV": 0.01, "onset_of_direct_absorption_at_10_per_μm_eV": 5.75, "direct_absorption_at_589_nm_per_μm": 0, "efficiency_of_an_ideal_solar_cell_0.5_μm_thick_by_direct_absorption_percent": 0.0}, "structure": {"cell": {"a": 10.775, "c": 38.744}, "sites": [["Rb", "12c", 0, 0, 0.1467], ["Rb", "18e", 0.3894, 0, 0.25], ["Er", "6b", 0, 0, 0], ["Hf", "6a", 0, 0, 0.25], ["Mo", "36f", 0.0202, 0.3926, 0.367], ["O", "36f", 0.0017, 0.2727, 0.8427], ["O", "36f", 0.0231, 0.2509, 0.3877], ["O", "36f", 0.0366, 0.1779, 0.4647], ["O", "36f", 0.0793, 0.1806, 0.719]], "relaxed_in": "r²SCAN", "starting_structure": "a calculated one from the Materials Project"}, "ground_state": {"method": "r²SCAN", "program": "our DFT code", "energy_above_hull_meV_per_atom": 0, "magnetic_order_without_4f_moments": "none"}, "notes_on_the_results": {"notes": ["Every transition is moved up by 1.09 eV, which makes the least direct gap 5.35 eV, as in HSE06. That is also its band gap.", "The transition across r²SCAN's least direct gap, at the zone-boundary point k = (0, 0.5, 1), is weak: its Kane energy 2|p|²/m is 0.14 eV, as a mean over polarisations (0.17 across c and 0.08 along c). The first transition at that point whose mean Kane energy is 1 eV or more lies 0.66 eV higher.", "The polarisations' onsets lie close together: their spread, from where one reaches 1 per μm to where all do, is 0.03 eV.", "Up to 12 eV, the mean ε₂, smoothed by 0.1 eV, has peaks of 6.3 at 6.5 eV, 4.7 at 9.1 eV and 3.5 at 10.5 eV."]}, "run_times": {"this_property": ["Our DFT code, HSE06 single point with band energies (74 atoms, 4 k-points, bands at 2 k-points): 6.6 min on 32 vCPUs (Intel Xeon).", "Our DFT code, r²SCAN single point with independent-particle optics (74 atoms, 16 k-points, 647 bands, k·p interpolation between the k-points): 1.8 min on 16 vCPUs (AMD EPYC).", "Our DFT code, r²SCAN single point with independent-particle optics (74 atoms, 16 k-points, 1 k-point for the optics, 219 empty bands): 48 s on 16 vCPUs (AMD EPYC).", "Together these used 4.2 vCPU-hours."]}}